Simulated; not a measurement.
{"formula": "BaMoO4", "space_group": "I4_1/a", "property": "relaxed structure and ground state", "method": {"name": "r²SCAN+D4", "program": "dft", "in_general": "The crystal is relaxed with density functional theory in a plane-wave PAW code, using r²SCAN+D4, with spin. That is r²SCAN, a meta-GGA functional, with the D4 correction for dispersion forces. DFT starts from a learned potential's guess (PET-MAD or PET-OMat) where that lies near the starting structure, and from the starting structure too where the guess goes far. A few collinear magnetic orders are tried wherever a moment survives, and the relaxation keeps the starting symmetry unless such an order lowers it. All this is at 0 K, for perfectly ordered crystals, without zero-point energy, spin–orbit coupling or a Hubbard U. D4 adds an attraction between pairs of atoms, whose strength goes by their elements, their numbers of neighbours and their estimated charges, and a term for triples. For many elements the pairs' strength can change abruptly with the number of neighbours, which put steps of up to 40 meV per atom in the energies of their measured crystals as we scaled the cells. Such steps turned up with Be, Na, Mg, K, Ca, Cr, Mn, Fe, Co, Ni, Rb, Sr, Tc, Ru, Pd, In, Sn, Cs, Ba, Eu, Re, Os, Tl and Pb, though seldom with some of them. Smaller ones, of up to about 7 meV per atom, also turned up with some of the other elements, most often Mo and W."}, "notes": ["The dispersion term of r²SCAN+D4 can change abruptly with an atom's number of neighbours. As we scaled measured crystals' cells, this put steps of up to 10 meV per atom in the energies of some with Ba. We didn't check this crystal or its elements' references for such a step. One could make its cell and energy wrong."], "structure": {"origin_choice": 2, "cell": {"a": 5.599, "c": 12.699}, "sites": [["Ba", "4a", 0, 0.25, 0.125], ["Mo", "4b", 0, 0.25, 0.625], ["O", "16f", 0.1222, 0.0177, 0.7028]], "relaxed_in": "r²SCAN+D4", "starting_structure": "a measured one from the Crystallography Open Database", "before_relaxation": {"space_group": "I4_1/a", "origin_choice": 2, "cell": {"a": 5.585, "c": 12.829}, "sites": [["Ba", "4a", 0, 0.25, 0.125], ["Mo", "4b", 0, 0.25, 0.625], ["O", "16f", 0.1146, 0.0217, 0.7]]}}, "values": {"volume_Å3_per_atom": 16.59, "density_g_per_cm3": 4.96, "formation_energy_eV_per_atom": -2.79, "band_gap_eV": 4.51, "least_direct_gap_eV": 4.51, "magnetic_order": "none"}, "measured": ["Measured at 298 K: a = 5.585 Å and c = 12.829 Å (Nogueira et al., Journal of Applied Crystallography, 2013; COD 2300459). The relaxed volume is 0.5% smaller. In the measured cell, the relaxed fractional coordinates put every atom within 0.06 Å of its measured place."], "notes_on_the_results": {"notes": ["Relaxed BaMoO₄: space group I4_1/a, 12 atoms in the primitive cell, 16.59 Å³ per atom, 4.96 g/cm³", "Neighbours: Ba has 8 O (4 at 2.74 and 4 at 2.77 Å) [BaO₈ triangular dodecahedron]. Mo has 4 O at 1.77 Å [MoO₄ tetrahedron]. O has 1 Mo at 1.77 Å and 2 Ba at 2.74 and 2.77 Å. The shortest Ba–Mo distance is 3.96 Å.", "Formation energy: −2.790 eV per atom, from bcc Ba (space group Im-3m), bcc Mo (space group Im-3m) and O₂ molecules.", "Magnetism: no moments survive from a start with parallel spins.", "Band gap (r²SCAN+D4): 4.51 eV, direct, at Γ."]}, "run_times": {"this_calculation": ["r²SCAN+D4 single point, 2 runs (12 atoms): 6 s (200 k-points) and 14 s (4×4×4 k-mesh, spin-polarised) on 4 vCPUs (Intel Xeon).", "r²SCAN+D4 relaxation (12 atoms, 4×4×4 k-mesh, 5 steps): 19 s on 4 vCPUs (Intel Xeon).", "r²SCAN+D4 single point with band energies, 2 runs (12 atoms, 4×4×4 k-mesh): 4 s (bands at 3 k-points) and 8 s (bands at 44 k-points) on 4 vCPUs (Intel Xeon).", "Together these used 3.4 vCPU-minutes."]}}